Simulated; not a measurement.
{"formula": "Ca2ZnBi2", "space_group": "Cmc2_1", "property": "refractive index and optical absorption", "method": {"name": "r²SCAN+rVV10 by independent particles, moved to HSE06's gap, without excitons, local fields, phonons or spin–orbit coupling", "program": "dft", "known_error": "In our test on PbTe, whose gap spin–orbit coupling nearly closes, this method falsely made it a solar cell of 28% efficiency."}, "notes": ["If p, d or f levels of Bi form a band edge, spin–orbit coupling mixes them, which can shrink the spread between polarisations.", "Coordinates of k are in the reciprocal axes of the conventional cell.", "The remaining notes are on the crystal's structure and ground state.", "Without spin–orbit coupling, the gap in r²SCAN+rVV10 of a compound of Pb, Bi or Po can be far wider than the real one, as it is in PbTe and Bi₂Te₃.", "With spin–orbit coupling a gap in r²SCAN+rVV10 is usually too narrow, so it needn't be nearer the real one than the gap without."], "caution": "Some of these results are doubtful; see the notes after them.", "structure": {"cell": {"a": 4.629, "b": 17.256, "c": 7.296}, "sites": [["Ca", "4a", 0, 0.0162, 0], ["Ca", "4a", 0, 0.2028, 0.3004], ["Zn", "4a", 0, 0.4094, 0.1629], ["Bi", "4a", 0, 0.1697, 0.7613], ["Bi", "4a", 0, 0.429, 0.7758]], "relaxed_in": "r²SCAN+rVV10", "starting_structure": "a calculated one, made by putting other elements into a structure from the Materials Project or the Crystallography Open Database and relaxing it with the learned potential PET-OMat"}, "values": {"refractive_index_at_long_wavelengths": 3.81, "electronic_permittivity": 14.5, "refractive_index_at_589_nm": 4.76, "refractive_index_at_589_nm_by_polarisation": {"along a": 4.8, "along b": 4.86, "along c": 4.61}, "birefringence_at_long_wavelengths": 0.105, "birefringence_at_589_nm": 0.256, "abbe_number": null, "onset_of_direct_absorption_at_1_per_μm_eV": 0.49, "onset_above_band_gap_eV": 0.11, "onset_of_direct_absorption_at_10_per_μm_eV": 1.77, "direct_absorption_at_589_nm_per_μm": 19, "efficiency_of_an_ideal_solar_cell_0.5_μm_thick_by_direct_absorption_percent": 8.0}, "ground_state": {"method": "r²SCAN+rVV10", "program": "dft", "energy_above_hull_meV_per_atom": 8, "magnetic_order": "none"}, "notes_on_the_results": {"notes": ["Spin–orbit coupling takes much of HSE06's gap, so this spectrum, which lacks it, may be far from the real one.", "Every transition is moved up by 0.07 eV, which makes the least direct gap 0.43 eV, as in HSE06. The band gap in HSE06 is 0.38 eV, and without phonons nothing is absorbed between the two.", "The transition across r²SCAN+rVV10's least direct gap, at a point near k = (0, 0.06, 0), is allowed: its Kane energy 2|p|²/m is 2.43 eV, as a mean over polarisations (0.00 along a, 1.3 along b and 6.0 along c).", "Some polarisation reaches 1 per μm at 0.44 eV, and at 0.71 eV all of them do, a spread of 0.27 eV. By axis, it is first reached at 0.71 eV along a, 0.57 eV along b and 0.44 eV along c.", "Up to 7 eV, the mean ε₂, smoothed, has peaks of 2.1 at 0.7 eV and 25 at 2.8 eV.", "Light of 589 nm lies above the direct gap, so the index there is the real part of a complex one, which we haven't tested and which can change fast with the wavelength. The mean index rises by 0.4368 from 656 to 486 nm, for an Abbe number of 8.6, which doesn't count, since the crystal absorbs at or near those wavelengths.", "Sunlight (AM1.5G) offers 67.2 mA/cm² above the band gap of 0.38 eV, of which a film 500 nm thick on a mirror, with no reflection at its front, absorbs 62.9. With only the radiative loss of a perfect absorber with that gap, a film's efficiency would be 8.0%.", "Spin–orbit coupling, which is left out, leaves little or no band gap, and may move the onsets too. A solar cell's efficiency could be far from this one.", "The onsets share the error of HSE06's gap. In our tests on 27 semiconductors to which it gave under 1 eV, HSE06 missed the measured gap by 0.2 eV on average."]}, "run_times": {"this_property": ["HSE06 single point with band energies, 2 runs (10 atoms, 48 k-points): 29 s (bands at 2 k-points) and 32 s (bands at 4 k-points) on 16 vCPUs (AMD EPYC).", "r²SCAN+rVV10 single point with independent-particle optics, 2 runs (10 atoms, 144 k-points): 2.0 min (1 k-point for the optics, 34 empty bands) and 23 min (72 empty bands) on 4 vCPUs.", "Together these used 1.9 vCPU-hours."]}}